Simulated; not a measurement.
{"formula": "Zn5Se4S", "space_group": "R3m", "property": "self-trapping of a carrier as a small polaron", "of": {"carrier": "hole"}, "method": {"name": "r²SCAN supercell at one k-point, searched from several distortions in PBEsol, with the carrier's self-interaction avoided by taking its energy from an orbital of the distorted, neutral cell and its forces from a run with a twentieth of it", "program": "VASP 6.6.1, with our DFT code for the permittivities", "known_error": "In 34 cases in oxides and halides, of which only three were free holes, it agreed with measurement on whether a carrier traps itself."}, "notes": ["Only a few of the crystal's bonds and sites were distorted, so a trap elsewhere isn't ruled out.", "The remaining notes are on the crystal's structure and ground state.", "The gap in r²SCAN is typically 20 to 30% too narrow, by our tests."], "values": {"trapping_energy_eV": 0.0}, "structure": {"cell": {"a": 3.967, "c": 48.6}, "sites": [["Zn", "3a", 0, 0, 0], ["Zn", "3a", 0, 0, 0.1978], ["Zn", "3a", 0, 0, 0.3956], ["Zn", "3a", 0, 0, 0.5988], ["Zn", "3a", 0, 0, 0.7968], ["Se", "3a", 0, 0, 0.1474], ["Se", "3a", 0, 0, 0.5484], ["Se", "3a", 0, 0, 0.7464], ["Se", "3a", 0, 0, 0.9495], ["S", "3a", 0, 0, 0.3476]], "relaxed_in": "r²SCAN", "starting_structure": "a calculated one from the Materials Project"}, "ground_state": {"method": "r²SCAN", "program": "our DFT code", "energy_above_hull_meV_per_atom": 8, "magnetic_order": "none"}, "repeats": [{"of": "the study of self-trapping", "report": ["Self-trapping wasn't repeated, since no localised state was found."]}], "notes_on_the_results": {"notes": ["The supercell has 70 atoms, and its images lie 10.5 Å apart. In that cell, at one mean-value k-point, away from Γ, VASP relaxed six starting distortions with PBEsol, in which none bound the hole, and then the likeliest of them with r²SCAN. In r²SCAN, at that k-point, the undistorted cell's highest filled orbital is 73% on Se and 24% on Zn, counting only what lies within spheres about the atoms.", "No self-trapped hole was found. From the likeliest starting structure it spread too far to count as localised in both functionals, even when the forces that it exerts on the atoms were artificially increased. So the trapping energy is given as 0. A large polaron, wider than the cell, isn't ruled out.", "A starting distortion around a single atom was calculated for Se, Zn and S. A lower state may have been missed, since the starting structures covered two of the four sites of Se and one of the five sites of Zn. The valence-band top is mixed with Zn's 3d levels, which r²SCAN puts too high. That favours a free hole, so a hole that would trap itself may have been missed."]}, "run_times": {"this_property": ["Our DFT code, r²SCAN single point (10 atoms, 49 k-points): 9 s on 4 vCPUs (AMD EPYC).", "Our DFT code, r²SCAN DFPT Γ-point phonons, permittivity and Born charges with their ground state (10 atoms, 100 k-points, further k-points of its own for the field's response): 76 s on 16 vCPUs (AMD EPYC).", "pydefect, finite-size charge corrections, 2 runs: 3 s each on 4 vCPUs (AMD EPYC)."]}}